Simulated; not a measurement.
{"film": "amorphous In–Ga–Zn oxide (In:Ga:Zn = 2:1:1)", "defect": "an oxygen vacancy", "series": "Oxygen vacancies in amorphous In–Ga–Zn oxide (In:Ga:Zn = 2:1:1), from site to site", "method": "Plane-wave PAW DFT in our DFT code, at the one k-point (¼, ¼, ¼) and at the film's own fixed lattice. r²SCAN found the structures, with the middle of a smooth cutoff at 330 eV in the searches and then at 540 eV. HSE06, DD-PBE0 and HISS are single points at those structures, at 510 eV. DD-PBE0 has 1/ε∞ = 0.267 of exact exchange, by the film's calculated ε∞, and HISS is a double range-separated hybrid. An even number of electrons was relaxed without spin, and then tested for a lower magnetic state in r²SCAN, but in the hybrids only at saddles with a narrow gap. \"HSE06, relaxed\" is no single point, but has each structure converged again in HSE06. At each charge DFT relaxed starting structures about the site, and for a full shell that stayed there a learned potential proposed more. The lowest form at the site was taken, which needn't be the lowest in the cell. Where hops were searched, it then settled, step by step, into any lower minimum that it reaches with its electrons kept, either over less than 0.2 eV or, if that minimum is no hop away, by a way no higher than its lowest hop. Values are for the settled form unless they say otherwise. A vacancy lies at that O site of the perfect film which is left over when all O are matched to those by the least movement, so it can move while trapped electrons stay on some of the same metals. An ionised one often settles at another site, and its main level then includes that move. Annealing, which wasn't done, would let an ionised one find lower sites and the glass close up further about it, and so raise its levels. A formation energy has the Fermi level at the conduction edge, counts O from ½O₂ and H from ½H₂ at rest, and has Kumagai and Oba's correction for a charge's images. A level (q/q′) is the Fermi level at which those charges tie. Levels are counted from the same method's conduction edge in the perfect cell, with its atoms at rest, so a negative one is in the gap and a positive one in the band. That edge is at Γ, from a 2×2×2 mesh. Electrons that spread over more than a quarter of the atoms are the band's, and give no value. Atoms' shares and charges, lengths and harmonic wavenumbers are r²SCAN's. A free energy adds the ideal gas and three modes for each atom that comes or goes, and no other change in the film's vibrations or edges. To see whether the glass itself had relaxed, each full shell's form was undone, with any missing O put back in the best of up to 25 holes. A form one hop away wasn't, and may include such a gain. It's the end of one of the lowest few hops, and others may end lower. In, Ga and Zn count as bonded to O within 2.65, 2.35 and 2.5 Å, and to H within 2.45, 2.2 and 2.25. A bond to O is broken or made if it passes that by 0.15 Å on both sides. Coordinates are in Å from the O, the vacant site, the H or the middle of two H.", "film's_making": "The film is modelled by 8 cubic, periodic and stoichiometric cells of 171 atoms, with no surface and no hydrogen of their own. A learned potential cooled each from a melt, at 10 K/ps from 1,900 to 700 K, at no pressure. r²SCAN relaxed the cells to zero pressure, though a cube keeps a shear stress of about 1 GPa, and aged them: it put a vacancy (neutral, and +2) or a proton at each O, or a hydride beside each metal atom, relaxed, undid that and relaxed again, and kept any form that was over 0.04 eV lower with no O–O or metal–metal bond. A wider search can still find lower ones. A sputtered or ALD film isn't made so, and its structure may differ.", "known_errors": "At 34 sites r²SCAN's search was repeated with twice the effort and another seed. Of their 60 forms, 49 kept their energy within 0.05 eV. Seven came out lower, by up to 0.4 eV (about 30% of r²SCAN's gap), and four higher, by up to 0.75. Forms in five compositions were relaxed again in cells eight times as large, in r²SCAN at the lower cutoff and with no new search. Some bare vacancies then gave their electrons to the band, and fell by 0.4 to 1.5 eV (30% of r²SCAN's gap or more), so the small cell can hold forms that a film wouldn't. They were all three neutral ones whose filled level lay within 0.3 eV of the conduction edge, three of 13 from there to 0.7, and seven of nine at +1 within 0.6, but none of 13 deeper forms. With electrons kept at the defect, 39 levels moved by 0.05 eV (root mean square; 4% of that gap), and 81 formation energies by 0.06, but 20 others, in which more than five atoms move over 0.5 Å, by 0.18 (15%). At the same structures, 16 r²SCAN levels differed in VASP by 0.04 eV, and 40 formation energies by 0.07 (root mean squares; 3 and 5% of the gap). From each method's conduction edge, 29 levels lay on average 0.57 eV higher in r²SCAN than in the RPA with G₀W₀'s edge, and 0.40 higher in HSE06 (19 and 14% of G₀W₀'s gap). DD-PBE0's and HISS's differed from the RPA's by 2 and 5% of it (root mean squares), though their gaps are 17% wider. Where the ionised vacancy barely stays at its site, how far it settles depends on the search. ", "lab_check": "We found no measured thermodynamic level or formation energy of this defect in an amorphous film, so those and their trends with composition are unchecked. In crystalline ZnO, each method makes the vacancy deep, with no stable +1 charge, as is observed. Its filled level's depth there was 32% (1.0 eV) less than its absorption peak's energy in HSE06, which misses our bar of 0.8 eV, and 9 to 11% less in DD-PBE0 and HISS. With no bar set, 53 neutral vacancies' filled levels in amorphous InGaZnO₄ were compared with the mean optical depths of states in two sorts of transistor, which were put down to vacancies only by comparison with DFT. On average HSE06's were 17 and 31% too shallow, DD-PBE0's 36 and 13% too deep, and HISS's within 15%. HSE06's gap of amorphous InGaZnO₄ is 21% under measured ones, and DD-PBE0's and HISS's are 8 to 9% over.", "cell": {"atoms": "In36 Ga18 Zn18 O99", "side_Å": 13.19, "film's_density_g/cm³": 6.1}, "site": "cell 5, site 77 (In2Zn2), an O that was chosen at random, apart from its cell's others", "that_O_in_the_perfect_film": {"its_metals_(and_how_many_O_each_has)": "Zn at 1.99 Å (5 O), Zn at 2.02 Å (4 O), In at 2.15 Å (6 O), In at 2.17 Å (6 O)", "Bader_charge_e": -1.3, "electron's_potential_energy_over_the_mean_at_O_eV": -0.05, "atoms_within_3.5_Å_xyz": "O 0.00 0.00 0.00; Zn 1.38 -1.14 0.86; Zn 0.48 0.66 -1.85; In -0.11 1.40 1.63; In -1.94 -0.66 -0.70; O -1.45 0.72 -2.24; O 1.71 0.24 2.35; O -1.20 2.70 0.27; O 1.55 -2.60 -0.33; O -1.60 0.25 2.67; O 1.46 2.26 -1.63; O 0.20 -2.07 2.51; O 3.26 -0.35 -0.14; O -2.36 -2.28 0.56; O 1.65 -0.47 -2.93; O 1.57 2.88 1.00; O -3.31 0.92 0.05; Zn -1.76 -1.80 2.39"}, "cell's_gap_eV": {"r²SCAN": 1.26, "HSE06": 2.34, "DD-PBE0": 3.2, "HISS": 3.25, "HSE06, relaxed": 2.39}, "calculated_static_permittivity_in_the_correction": 13.8, "charges": [{"charge": "+2", "starting_structures": "31, of which 3 went to another place or bonding", "has_settled_at_another_O_site": {"its_metals_(and_how_many_O_each_has)": "In at 2.06 Å (5 O), In at 2.08 Å (5 O), In at 2.20 Å (6 O)", "Bader_charge_e": -1.28, "electron's_potential_energy_over_the_mean_at_O_eV": 0.52}, "from_the_chosen_site_Å": 4.95, "film's_change": {"furthest_move": "O by 3.07 Å", "move_over_0.5_Å": "5 O and 1 In", "bonds_broken": "6 In–O and 2 Zn–O", "bonds_made": "5 In–O and 3 Zn–O"}, "atoms_within_3.5_Å_xyz": "In 0.75 2.10 -0.17; O 1.20 -1.53 1.16; In -2.30 0.17 0.86; O -1.34 2.16 0.21; O -2.24 0.03 -1.38; Ga 0.24 -0.69 2.58; O -1.49 -1.62 1.57; Zn -0.40 -2.66 0.38; O 2.53 1.12 0.26; O -1.00 0.80 2.47; Zn 2.64 -0.99 -0.07; O 0.79 1.91 -2.23; O 2.29 -1.46 -1.90; O -0.68 -2.93 -1.49; In -1.53 -1.53 -2.73", "formation_energy_eV": {"r²SCAN": 2.19, "HSE06": 2.46, "DD-PBE0": 3.25, "HISS": 3.62, "HSE06, relaxed": 2.48}, "of_which_the_images'_correction_in_r²SCAN_eV": 0.45, "formation_energy_at_the_chosen_site,_before_it_settles_eV": {"r²SCAN": 4.24, "HSE06": 4.49, "DD-PBE0": 5.28, "HISS": 5.64, "HSE06, relaxed": 4.52}}, {"charge": "+1", "starting_structures": "7, of which 3 gave electrons to the conduction band", "trapped_electrons": {"of_the_highest_filled_level": "In with 5 O has 12% (and gains 0.25 e), In with 5 O has 11% (and gains 0.21 e), Zn with 4 O has 7% (and gains 0.11 e)", "closest_of_those_metals": "In–Zn at 3.18 Å, against 3.05 in the perfect film"}, "film's_change": {"furthest_move": "Zn by 0.46 Å"}, "trapped_electrons'_Kohn–Sham_level_eV": {"r²SCAN": -0.28, "HSE06": -0.67, "DD-PBE0": -1.4, "HISS": -1.05, "HSE06, relaxed": -0.76}, "formation_energy_eV": {"r²SCAN": 4.3, "HSE06": 4.35, "DD-PBE0": 4.78, "HISS": 5.2, "HSE06, relaxed": 4.38}, "of_which_the_images'_correction_in_r²SCAN_eV": 0.13}, {"charge": "0", "starting_structures": "35, of which 4 gave electrons to the conduction band", "trapped_electrons": {"of_the_highest_filled_level": "Zn with 3 O has 16% (and gains 0.46 e), In with 4 O has 14% (and gains 0.56 e), In with 5 O has 6% (and gains 0.23 e)", "closest_of_those_metals": "Zn–In at 2.86 Å, against 3.05 in the perfect film"}, "film's_change": {"furthest_move": "Zn by 0.67 Å", "move_over_0.5_Å": "1 Zn and 1 O", "bonds_broken": "1 In–O and 1 Zn–O", "bonds_made": "1 In–O"}, "atoms_within_3.5_Å_xyz": "Zn 0.71 -1.18 0.80; In -1.82 -0.46 -0.39; In -0.10 1.41 1.69; Zn 0.47 0.79 -2.25; O -1.42 0.66 -2.19; O 1.66 0.22 2.28; O -1.14 2.59 0.22; O 1.55 -2.49 -0.26; O 1.47 2.23 -1.64; O -1.64 0.29 2.70; O 0.09 -2.05 2.53; O -2.34 -2.32 0.52; O 1.58 2.88 1.01; O 1.68 -0.46 -3.00; O -3.34 1.00 0.10; O 3.47 -0.28 -0.28", "trapped_electrons'_Kohn–Sham_level_eV": {"r²SCAN": -0.81, "HSE06": -1.42, "DD-PBE0": -2.2, "HISS": -1.95, "HSE06, relaxed": -1.45}, "formation_energy_eV": {"r²SCAN": 4.13, "HSE06": 3.9, "DD-PBE0": 3.95, "HISS": 4.33, "HSE06, relaxed": 3.89}, "a_lower_form_one_hop_away": {"hop": "the vacancy moves", "barrier_in_r²SCAN_eV": 1.01, "formation_energy_eV": {"r²SCAN": 3.82, "HSE06": 3.6, "DD-PBE0": 3.65, "HISS": 4.02, "HSE06, relaxed": 3.59}}}], "level_(+2/0)_from_the_conduction_edge_eV": {"r²SCAN": 0.97, "HSE06": 0.72, "DD-PBE0": 0.35, "HISS": 0.35, "HSE06, relaxed": 0.71}, "that_level_with_the_lower_forms_one_hop_away_eV": {"r²SCAN": 0.82, "HSE06": 0.57, "DD-PBE0": 0.2, "HISS": 0.2, "HSE06, relaxed": 0.55}, "stable_charge_at_the_conduction_edge,_before_any_hop": {"r²SCAN": "+2", "HSE06": "+2", "DD-PBE0": "+2", "HISS": "+2", "HSE06, relaxed": "+2"}, "those_methods_agree_on_it": true, "levels_with_every_charge_at_the_chosen_site_eV": {"(+2/0)": {"r²SCAN": -0.05, "HSE06": -0.29, "DD-PBE0": -0.67, "HISS": -0.65, "HSE06, relaxed": -0.31}, "(+2/+1)": {"r²SCAN": 0.06, "HSE06": -0.14, "DD-PBE0": -0.5, "HISS": -0.44, "HSE06, relaxed": -0.14}, "(+1/0)": {"r²SCAN": -0.17, "HSE06": -0.45, "DD-PBE0": -0.84, "HISS": -0.87, "HSE06, relaxed": -0.48}}, "correlation_energy_U_there,_the_second_electron's_level_less_the_first's_eV": {"r²SCAN": -0.23, "HSE06": -0.31, "DD-PBE0": -0.34, "HISS": -0.43, "HSE06, relaxed": -0.34}, "notes": ["At charge +2, the film doesn't go back once the defect is undone, but in r²SCAN stays 0.34 eV over where it began.", "At charge +1, in r²SCAN, the highest filled level lies over the conduction edge or within 0.6 eV of it, so in a larger cell the band may take its electrons."], "note_on_the_runs": "A run of rough relaxations has up to four, with the time of all and the steps of the longest.", "run_times": ["rough r²SCAN relaxations of a search, in our DFT code, 36 runs (170 to 171 atoms): 49 to 877 s each on 8 vCPUs (AMD EPYC, Intel Xeon).", "relaxations with a learned potential, and not DFT, 2 runs (170 atoms): 3 to 7 s each on one shared H100.", "r²SCAN relaxation and single point, in our DFT code, 7 runs (170 to 171 atoms): 189 to 871 s each on 8 vCPUs (AMD EPYC, Intel Xeon).", "single points in HSE06, DD-PBE0, HISS, with the search for lower states, in our DFT code, 3 runs (170 atoms): 46 to 53 s each on one H200.", "HSE06 relaxation and single point, in our DFT code, 4 runs (170 to 171 atoms): 22 to 30 s each on one H200.", "rough r²SCAN relaxations of a search, in our DFT code, 4 runs (170 atoms): 178 to 647 s each on 4 vCPUs (AMD EPYC, Intel Xeon).", "single points in HSE06, DD-PBE0, HISS, with the search for lower states, in our DFT code, 2 runs (170 to 171 atoms): 45 to 106 s each on one H100.", "HSE06 relaxation and single point, in our DFT code (170 atoms): 63 s on one H100.", "the molecule O₂ in each method, in our DFT code (2 atoms): 291 s on 8 vCPUs (AMD EPYC).", "r²SCAN force constants by finite differences, in our DFT code (171 atoms): 364 s on 8 vCPUs (AMD EPYC).", "single points in r²SCAN, HSE06, DD-PBE0, HISS, with the search for lower states, in our DFT code (171 atoms): 144 s on one H200.", "single points in HSE06, with the search for lower states, in our DFT code (171 atoms): 37 s on one H200."]}